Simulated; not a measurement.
{"formula": "Pt3Bi2S2", "space_group": "I2_13", "property": "Raman spectrum", "method": {"name": "harmonic modes at Γ, from force constants by perturbation theory in r²SCAN", "program": "The DFT code, with our own scripts for the modes and their symmetries", "known_error": "In our tests on 8 metals, half of 23 measured Raman lines were met within 2.1%, but three were 13 to 15% off."}, "notes": ["Only a few kinds of bond are examined in naming a mode's motion, so it may also stretch others.", "The lines' areas aren't calculated.", "The k-points can move a metal's low modes far: in our tests a denser mesh raised one by half in one metal, and made a large imaginary one real in another.", "The vibrations are calculated without spin–orbit coupling, which can shift them with such heavy atoms."], "caution": "Some of these results are doubtful; see the notes after them.", "values": {"lines_allowed_by_symmetry": 16, "strongest_line_cm-1": null, "strongest_line_percent_of_area": null, "strongest_line_efficiency_1e-9_per_cm_per_sr": null, "total_efficiency_1e-9_per_cm_per_sr": null, "lines": [{"frequency_cm-1": 25, "symmetry": "T", "kinetic_energy_and_motion": "Pt 71%, Bi 24%"}, {"frequency_cm-1": 42, "symmetry": "T", "kinetic_energy_and_motion": "Bi 72%, Pt 23%"}, {"frequency_cm-1": 51, "symmetry": "E", "kinetic_energy_and_motion": "Pt 66%, Bi 33%"}, {"frequency_cm-1": 56, "symmetry": "T", "kinetic_energy_and_motion": "Pt 66%, Bi 22%"}, {"frequency_cm-1": 58, "symmetry": "A", "kinetic_energy_and_motion": "Bi 99%"}, {"frequency_cm-1": 88, "symmetry": "T", "kinetic_energy_and_motion": "Pt 80%"}, {"frequency_cm-1": 98, "symmetry": "A", "kinetic_energy_and_motion": "Pt 99%"}, {"frequency_cm-1": 100, "symmetry": "T", "kinetic_energy_and_motion": "Pt 78%, Bi 20%"}, {"frequency_cm-1": 110, "symmetry": "T", "kinetic_energy_and_motion": "Bi 69%, Pt 31%"}, {"frequency_cm-1": 119, "symmetry": "E", "kinetic_energy_and_motion": "Bi 66%, Pt 34%"}, {"frequency_cm-1": 123, "symmetry": "T", "kinetic_energy_and_motion": "Pt 59%, Bi 41%"}, {"frequency_cm-1": 297, "symmetry": "T", "kinetic_energy_and_motion": "S 80%, Pt 20%; stretches Pt–S"}, {"frequency_cm-1": 314, "symmetry": "T", "kinetic_energy_and_motion": "S 84%, Pt 16%; stretches Pt–S"}, {"frequency_cm-1": 329, "symmetry": "E", "kinetic_energy_and_motion": "S 99%; stretches Pt–S"}, {"frequency_cm-1": 335, "symmetry": "T", "kinetic_energy_and_motion": "S 99%; stretches Pt–S"}, {"frequency_cm-1": 352, "symmetry": "A", "kinetic_energy_and_motion": "S 100%; stretches Pt–S"}], "optical_modes_by_where_symmetry_allows_them": {"Raman": "3A + 3E", "Raman and infrared": "10T"}}, "structure": {"cell": {"a": 8.495}, "sites": [["Pt", "12b", 0.2916, 0, 0.25], ["Bi", "8a", 0.0087, 0.0087, 0.0087], ["S", "8a", 0.273, 0.273, 0.273]], "relaxed_in": "r²SCAN", "starting_structure": "a measured one from the Crystallography Open Database"}, "ground_state": {"method": "r²SCAN", "program": "dft", "energy_above_hull_meV_per_atom": 51, "magnetic_order": "none"}, "notes_on_the_results": {"notes": ["In r²SCAN the crystal has no gap, so any laser would be in resonance.", "Its harmonic spectrum, by frozen waves, leaves it unsettled whether any mode is imaginary. The lowest came out at 6i cm⁻¹ at H.", "The remaining notes are on the crystal's structure and ground state.", "Learned potentials relaxed some other structures of this formula and put them higher, and DFT didn't calculate them, so one may still be lower.", "Spin–orbit coupling takes the ground state's density of states at the Fermi level from 0.19 to 0.25 per eV per atom."]}, "run_times": {"this_property": ["r²SCAN DFPT Γ-point phonons with their ground state (14 atoms, 256 k-points): 18 min on 16 vCPUs (AMD EPYC)."]}}